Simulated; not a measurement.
{"series": "Capture at the (+1/0) level of S_N in wurtzite GaN, alone and with a neighbouring defect", "what_changes": "the neighbour", "about": "These values are gathered from the members' own records, and the series may have further members that aren't given here. A pair of members is compared in the methods that have both. The methods disagree on it if two put it in opposite orders, each by more than any stated margin, and it's otherwise too close to tell if one is within that margin. Signs are counted likewise. A percentage is null where the mean size is within the margin. Agreement between methods doesn't show that they're right.", "quantities": [{"quantity": "the level above the valence band, in eV", "methods_and_checks": ["DFT, in supercells of 120 to 224 sites, with the screened hybrid HSE06, r²SCAN with 1/ε∞ of exact exchange (DD-r²SCAN), the middle-range hybrid HISS and plain r²SCAN. Each has its own band edges and its own curves, along the line between the two charges' minima. A small v is a vacancy. HSE06's levels passed their lab check, missing 55 measured ones, mostly in Si, Ge and GaN, by 0.13 eV on average (10% of the gap), while HISS's and r²SCAN's failed it. HSE06's differences within a host missed by 0.14 eV, nearly their own mean size, its only three in oxides were about 0.4 eV too shallow, and no gate oxide or silicon nitride was checked."], "members": [{"member": "S_N–v_Ga", "note": "Its own record has further notes.", "DD-r²SCAN": 1.46, "r²SCAN": 0.64}, {"member": "S_N–v_N", "HSE06": 2.51, "DD-r²SCAN": 2.79, "HISS": 2.96, "r²SCAN": 1.95}, {"member": "Li_Ga–S_N", "note": "It's outside the gap in r²SCAN.", "DD-r²SCAN": 0.64, "HISS": 0.73, "r²SCAN": -0.04}, {"member": "S_N–N_i", "note": "Its own record has further notes. At the charge +1 the two parts aren't bonded to each other, but lie on opposite sides of one Ga. At the charge 0 the two parts aren't bonded to each other, but lie on opposite sides of one Ga.", "HSE06": 2.15, "DD-r²SCAN": 2.42, "HISS": 2.54, "r²SCAN": 1.62}, {"member": "O_N–S_N", "note": "+1 is never the stable charge. Its own record has further notes.", "HSE06": 2.92, "DD-r²SCAN": 3.17, "HISS": 3.31}, {"member": "Ca_Ga–S_N", "note": "Its own record has further notes. It's outside the gap in r²SCAN.", "HSE06": 0.28, "DD-r²SCAN": 0.57, "HISS": 0.63, "r²SCAN": -0.04}, {"member": "Mn_Ga–S_N", "note": "Its own record has further notes.", "DD-r²SCAN": 1.32, "HISS": 1.23}, {"member": "Fe_Ga–S_N", "HSE06": 1.86, "DD-r²SCAN": 2.18, "HISS": 1.92, "r²SCAN": 1.57}, {"member": "Cd_Ga–S_N", "note": "It's outside the gap in r²SCAN.", "HSE06": 0.05, "DD-r²SCAN": 0.3, "HISS": 0.31, "r²SCAN": -0.11}]}, {"quantity": "the mean of the two charges' relaxation energies, in eV", "methods_and_checks": ["DFT, in supercells of 120 to 224 sites, with the screened hybrid HSE06, r²SCAN with 1/ε∞ of exact exchange (DD-r²SCAN), the middle-range hybrid HISS and plain r²SCAN. Each has its own band edges and its own curves, along the line between the two charges' minima. A small v is a vacancy. These missed their lab check: 20 in HSE06, mostly in GaN, were too large by 0.17 eV on average (53% of their mean), as an offset and not a factor, though changes within a host were good to 28%."], "members": [{"member": "S_N–v_Ga", "note": "Its own record has further notes.", "DD-r²SCAN": 0.64, "HISS": 0.7, "r²SCAN": 0.42}, {"member": "S_N–v_N", "HSE06": 0.7, "DD-r²SCAN": 0.74, "HISS": 0.81, "r²SCAN": 0.65}, {"member": "Li_Ga–S_N", "note": "HSE06's, DD-r²SCAN's and r²SCAN's rest on an extended curve.", "HSE06": 0.63, "DD-r²SCAN": 0.69, "HISS": 0.8, "r²SCAN": 0.32}, {"member": "S_N–N_i", "note": "Its own record has further notes. At the charge +1 the two parts aren't bonded to each other, but lie on opposite sides of one Ga. At the charge 0 the two parts aren't bonded to each other, but lie on opposite sides of one Ga.", "HSE06": 0.72, "DD-r²SCAN": 0.73, "HISS": 0.78, "r²SCAN": 0.66}, {"member": "O_N–S_N", "note": "+1 is never the stable charge. Its own record has further notes. HSE06's and DD-r²SCAN's rest on an extended curve.", "DD-r²SCAN": 1.11, "HISS": 1.24}, {"member": "Ca_Ga–S_N", "note": "Its own record has further notes. r²SCAN's rests on an extended curve.", "HSE06": 0.54, "DD-r²SCAN": 0.6, "HISS": 0.72, "r²SCAN": 0.25}, {"member": "Mn_Ga–S_N", "note": "Its own record has further notes.", "HSE06": 0.7, "DD-r²SCAN": 0.69, "r²SCAN": 0.6}, {"member": "Fe_Ga–S_N", "HSE06": 0.49, "DD-r²SCAN": 0.5, "HISS": 0.55, "r²SCAN": 0.43}, {"member": "Cd_Ga–S_N", "note": "HSE06's and DD-r²SCAN's rest on an extended curve.", "HSE06": 0.36, "HISS": 0.56, "r²SCAN": 0.18}]}, {"quantity": "the classical barrier to capturing an electron, in eV, where the level is in the gap and the curves give one under 2.5", "methods_and_checks": ["DFT, in supercells of 120 to 224 sites, with the screened hybrid HSE06, r²SCAN with 1/ε∞ of exact exchange (DD-r²SCAN), the middle-range hybrid HISS and plain r²SCAN. Each has its own band edges and its own curves, along the line between the two charges' minima. A small v is a vacancy. These missed their lab check: half of 16 in HSE06 were 0.12 to 2.3 eV where the measured activation energy is under 0.09, so a high one doesn't show that the real capture is slow."], "members": [{"member": "S_N–v_Ga", "note": "Its own record has further notes. HSE06's, DD-r²SCAN's and HISS's rest on an extended curve."}, {"member": "S_N–v_N", "HSE06": 0.0, "DD-r²SCAN": 0.01, "HISS": 0.03, "r²SCAN": 0.02}, {"member": "Li_Ga–S_N", "note": "HSE06's, DD-r²SCAN's and HISS's rest on an extended curve."}, {"member": "S_N–N_i", "note": "Its own record has further notes. At the charge +1 the two parts aren't bonded to each other, but lie on opposite sides of one Ga. At the charge 0 the two parts aren't bonded to each other, but lie on opposite sides of one Ga.", "HSE06": 0.04, "r²SCAN": 0.0}, {"member": "O_N–S_N", "note": "+1 is never the stable charge. Its own record has further notes.", "HISS": 0.08}, {"member": "Ca_Ga–S_N", "note": "Its own record has further notes."}, {"member": "Mn_Ga–S_N", "note": "Its own record has further notes."}, {"member": "Fe_Ga–S_N", "note": "HSE06's, DD-r²SCAN's, HISS's and r²SCAN's rest on an extended curve.", "r²SCAN": 0.08}, {"member": "Cd_Ga–S_N", "note": "HSE06's is over 2.5."}]}, {"quantity": "the classical barrier to capturing a hole, in eV, where the level is in the gap and the curves give one under 2.5", "methods_and_checks": ["DFT, in supercells of 120 to 224 sites, with the screened hybrid HSE06, r²SCAN with 1/ε∞ of exact exchange (DD-r²SCAN), the middle-range hybrid HISS and plain r²SCAN. Each has its own band edges and its own curves, along the line between the two charges' minima. A small v is a vacancy. These missed their lab check: half of 16 in HSE06 were 0.12 to 2.3 eV where the measured activation energy is under 0.09, so a high one doesn't show that the real capture is slow."], "members": [{"member": "S_N–v_Ga", "note": "Its own record has further notes. DD-r²SCAN's and r²SCAN's rest on an extended curve.", "r²SCAN": 0.02}, {"member": "S_N–v_N"}, {"member": "Li_Ga–S_N", "note": "HSE06's and DD-r²SCAN's rest on an extended curve.", "HSE06": 0.02, "DD-r²SCAN": 0.0, "HISS": 0.0}, {"member": "S_N–N_i", "note": "Its own record has further notes. At the charge +1 the two parts aren't bonded to each other, but lie on opposite sides of one Ga. At the charge 0 the two parts aren't bonded to each other, but lie on opposite sides of one Ga."}, {"member": "O_N–S_N", "note": "+1 is never the stable charge. Its own record has further notes."}, {"member": "Ca_Ga–S_N", "note": "Its own record has further notes. HSE06's and DD-r²SCAN's rest on an extended curve.", "HSE06": 0.03, "DD-r²SCAN": 0.0, "HISS": 0.0}, {"member": "Mn_Ga–S_N", "note": "Its own record has further notes. HSE06's, DD-r²SCAN's and r²SCAN's rest on an extended curve.", "r²SCAN": 0.07}, {"member": "Fe_Ga–S_N"}, {"member": "Cd_Ga–S_N", "note": "HSE06's and DD-r²SCAN's rest on an extended curve.", "HSE06": 0.06, "DD-r²SCAN": 0.0, "HISS": 0.02}]}]}